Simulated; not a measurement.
{"formula": "Sr2InGaN", "space_group": "P2_1/m", "property": "band gap", "method": {"name": "HSE06, without phonons or spin–orbit coupling, but for the values that name the coupling", "program": "dft", "known_error": "In our tests HSE06 closed several narrow gaps, of up to 0.3 eV, and an optical one of 0.75 eV. A zero can also be false where the real crystal has a lower symmetry."}, "notes": ["The calculation keeps the crystal's symmetry, so it could miss a gap that needs orbitals or charges to order, or atoms to pair."], "values": {"band_gap_eV": 0.0, "band_gap_with_spin_orbit_eV": 0.0}, "structure": {"cell": {"a": 7.357, "b": 3.993, "c": 9.223, "beta": 109.07}, "sites": [["Sr", "2e", 0.1911, 0.25, 0.4678], ["Sr", "2e", 0.188, 0.25, 0.8676], ["In", "2e", 0.6929, 0.25, 0.8015], ["Ga", "2e", 0.5595, 0.25, 0.2657], ["N", "2e", 0.8295, 0.25, 0.3355]], "relaxed_in": "r²SCAN+rVV10", "starting_structure": "a calculated one from the Alexandria database"}, "ground_state": {"method": "r²SCAN+rVV10", "program": "dft", "energy_above_hull_meV_per_atom": 54, "band_gap_eV": 0.0, "magnetic_order": "none"}, "notes_on_the_results": {"notes": ["When HSE06 is made self-consistent with spin–orbit coupling, there is still no gap."]}, "run_times": {"this_property": ["HSE06 single point with band energies (10 atoms, 70 k-points, bands at 14 k-points): 24 s on 16 vCPUs (AMD EPYC).", "r²SCAN+SOC single point with band energies (10 atoms, 120 k-points, with a search for the band edges over many further k-points): 22 s on 16 vCPUs (AMD EPYC).", "HSE06+SOC single point with band energies (10 atoms, 70 k-points, bands at 5 k-points): 2.0 min on 32 vCPUs (AMD EPYC).", "r²SCAN single point (10 atoms, 36 k-points): 9 s on 4 vCPUs (AMD EPYC).", "r²SCAN single point (10 atoms, 360 k-points): 14 s on 16 vCPUs (AMD EPYC).", "r²SCAN single point with band energies (10 atoms, 168 k-points, bands at 270 k-points): 19 s on 16 vCPUs (AMD EPYC).", "Together these used 87 vCPU-minutes."]}}